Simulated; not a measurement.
{"formula": "Sc6IrGe2", "space_group": "P-62m", "property": "relaxed structure and formation energy", "method": {"name": "r²SCAN", "program": "dft", "known_error": "On alloys and other crystals with few anions or none in our tests, it missed measured formation enthalpies by 0.05 eV per atom and volumes by 1.5% on average. Its competing phases and elements may have used any of our builds. Put on one zero, their energies agreed within 0.13 meV per atom in nine of ten, but about one magnetic run in fifty ended in another state."}, "notes": ["A learned potential took the relaxation's first steps, and DFT finished it. No distortion of lower symmetry was looked for, except any that an order of spins or orbitals brings, so the crystal may be unstable against one.", "The values with spin–orbit coupling rest on a further run, with no atom moved and the spins started along c. All the others leave it out.", "The hull is built from a list of measured and predicted phases of these elements, in the same method. Most of those were relaxed by a learned potential and then loosely by DFT, which in a few left the potential's cell as it was.", "In our tests the cohesive energies of 22 transition metals missed by 0.4 eV per atom on average, and a compound carries its elements' errors in proportion.", "The states at the Fermi level are averaged over about 0.1 eV.", "A label such as Sc1 counts that element's sites, in the structure's order.", "The formation energy is relative to hcp Sc (ferromagnetic in r²SCAN, unlike the real metal; the moments lower that metal by about 40 meV per Sc atom), fcc Ir and diamond Ge.", "Our list of phases has no other structure of this formula, so none was compared."], "caution": "Some of these results are doubtful; see the notes after them.", "structure": {"cell": {"a": 7.301, "c": 4.003}, "sites": [["Sc", "3f", 0.4052, 0, 0], ["Sc", "3g", 0.749, 0, 0.5], ["Ir", "1a", 0, 0, 0], ["Ge", "2d", "1/3", "2/3", 0.5]], "relaxed_in": "r²SCAN", "before_relaxation": {"source": "a calculated one from the Open Quantum Materials Database", "space_group": "P-62m", "cell": {"a": 7.366, "c": 3.914}, "sites": [["Sc", "3f", 0.4038, 0, 0], ["Sc", "3g", 0.7482, 0, 0.5], ["Ir", "1a", 0, 0, 0], ["Ge", "2d", "1/3", "2/3", 0.5]]}}, "values": {"formation_energy_eV_per_atom": -0.799, "energy_above_hull_meV_per_atom": 53, "cohesive_energy_eV_per_atom": 5.14, "band_gap_eV": 0.0, "states_at_fermi_level_per_eV_per_atom": 0.66, "unenhanced_sommerfeld_coefficient_mJ_per_K2_per_mol_of_atoms": 1.56, "density_g_per_cm3": 5.46, "volume_Å3_per_atom": 20.53, "magnetic_order": "ferromagnetic", "kind_of_order_is_decided_in_this_method": true, "net_moment_μB_per_formula_unit": 1.62, "formation_energy_with_spin_orbit_eV_per_atom": -0.8, "band_gap_with_spin_orbit_eV": 0.0, "states_at_fermi_level_with_spin_orbit_per_eV_per_atom": 0.68, "dimensions_of_bonding": 3, "is_polar": false, "nearest_neighbours_Å": {"Sc–Ir": 2.71, "Sc–Ge": 2.78}, "neighbours": {"Sc1": "1 Ir at 2.96 Å, 4 Ge at 2.99 Å and 6 Sc (2 at 3.21 and 4 at 3.27 Å)", "Sc2": "2 Ir at 2.71 Å, 2 Ge at 2.78 Å and 8 Sc (2 at 3.17, 2 at 3.21 and 4 at 3.27 Å)", "Ir": "9 Sc (6 at 2.71 and 3 at 2.96 Å) [tricapped trigonal prism]", "Ge": "9 Sc (3 at 2.78 and 6 at 2.99 Å)"}, "lowest_mixture_of_other_formulas": [{"formula": "Sc5Ge3", "space_group": "P6_3/mcm", "share_of_atoms": 0.593, "formation_energy_eV_per_atom": -0.919, "structure_is_from": "the Materials Project"}, {"formula": "Sc11Ir4", "space_group": "Fm-3m", "share_of_atoms": 0.397, "formation_energy_eV_per_atom": -0.746, "structure_is_from": "the Materials Project"}, {"formula": "ScIr", "space_group": "Pm-3m", "share_of_atoms": 0.011, "formation_energy_eV_per_atom": -1.122, "structure_is_from": "the Materials Project"}], "energy_above_that_mixture_meV_per_atom": 53}, "notes_on_the_results": {"notes": ["DFT often gives a metal weak moments that the real one lacks, so this one's may not be real."]}, "run_times": {"relaxation_and_ground_state": ["The learned potential PET-MAD, first guess at the structure, which DFT may not use (9 atoms): 20 s on 4 vCPUs (AMD EPYC).", "r²SCAN single point, 5 runs (9 atoms): from 16 s (360 k-points, light settings) to 65 s (588 k-points, spin-polarised) on 4 vCPUs (AMD EPYC), summing to 2.8 min.", "r²SCAN single point, 5 runs (spin-polarised, light settings): from 22 s (9 atoms, 360 k-points) to 2.1 min (18 atoms, 180 k-points) on 16 vCPUs (AMD EPYC), summing to 6.2 min.", "r²SCAN relaxation (9 atoms, 225 k-points, spin-polarised, 6 steps): 14 s on 16 vCPUs (AMD EPYC).", "r²SCAN relaxation (9 atoms, 225 k-points, 4 steps): 19 s on 4 vCPUs (AMD EPYC).", "r²SCAN single point with band energies (9 atoms, 588 k-points, bands at 120 k-points, spin-polarised): 25 s on 16 vCPUs (AMD EPYC).", "r²SCAN single point with density of states (9 atoms, 112 k-points, 896-point k-mesh for the density of states, spin-polarised): 17 s on 16 vCPUs (AMD EPYC).", "r²SCAN+SOC single point with density of states (9 atoms, 112 k-points, 896-point k-mesh for the density of states): 32 s on 16 vCPUs (AMD EPYC).", "Together these used 2.3 vCPU-hours."]}}